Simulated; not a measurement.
{"property": "core-level binding energies and their shifts (XPS)", "surface": "bare Pd(111)", "species": "F2 (fluorine), after a reaction on the surface. It is split into 2 × F (bonded to the surface's Pd). Within the adsorbate 1 F–F bond opened.", "structure_from": "r²SCAN+rVV10 in our DFT code relaxed it, after a search with a learned potential. That search was for the whole adsorbate and met this product on the way, so other products may lie lower, and the barrier to it wasn't calculated. In that functional it lies at -4.90 eV from the clean slab and the free adsorbate.", "series": ["Core levels of the products of the adsorption of fluorinating gases on bare Pd(111), changing the gas", "Core levels of the products of the adsorption of F2 on the close-packed faces of bare metals, changing the metal"], "slab": "The slab was cut from the bulk crystal, with 4 atomic layers. The lowest 2 are held at the bulk's places. Here its cell has 64 Pd and 2 F in all, on 1.05 nm², which makes 0.95 of the added species per nm².", "definition": "A binding energy is the energy that takes one electron out of that atom's core shell, with the other electrons relaxed and the nuclei held, as in the main line of an X-ray photoelectron spectrum (XPS). It counts from the Fermi level. For a shift from a gas, the clean face's work function is added. A shift is this line less the other, so that a positive one is a higher binding energy. Its initial-state part is the change in the depth of the shell's Kohn–Sham level without a hole, and its final-state part is the rest, which is negative where the hole is better screened. Satellites, multiplets and vibrations are left out.", "method": "Plane-wave PAW DFT in VASP 6.6.1, in r²SCAN, RPBE and PBEsol, all on that one structure, with a cutoff of 450 eV, real-space projectors, Gaussian smearing of 0.15 eV, a shifted 3×3 mesh, and the Coulomb kernel cut off across the vacuum. The PAW files are Pd and F. Each energy is the difference of two self-consistent total energies, with and without the hole (ΔSCF). The hole is spherical and has no spin, and the rest of the core is frozen. The runs have no spin. The electron goes to the Fermi level. Our own classical correction, for a charge and its mirror image with the calculated dipole, takes out the repulsion of the hole's periodic images. Charges are Bader's, from critic2, and count the hole's own. They're only a rough guide to a shift, since a hole makes its atom's basin swell, and the border between two atoms of one element moves easily. So a species' gain of Bader electrons overstates what the hole draws from the slab, most of all where its atom is bonded to the surface. A bond here is a distance within about 0.4 Å of the sum of two covalent radii.", "scale": "The calculation gives only differences, so each functional is made to match one measured line of each element, which no shift depends on: F 1s at 694.31 eV in HF gas (as given by Beach, 1985); Pd 3d5/2 at 335.08 eV from the Fermi level in palladium (as given by NIST Technical Note 1289).", "known_errors": "Our lab check was on faces of metals, clean and with atoms or small molecules. r²SCAN missed 19 measured shifts of the substrate's own top atoms by 0.07 eV on average, or 20% of their mean size (RPBE by 0.06 eV and PBEsol by 0.06 eV), and by 0.1 at most, and had the right sign in 15 of the 15 of 0.2 eV or more. It missed 34 binding energies by 0.20 eV on average, or 0.05% (RPBE by 0.26 eV and PBEsol by 0.27 eV), and by 0.7 at most. In a change of those from one species or surface to another it missed by 0.29 eV, or 23% of the changes' mean size. That met our own marks. It had no case like this one, with such a species on this sort of substrate, so these values' errors may be larger. On the molecules by which we chose the PAW files, r²SCAN's shifts differed on average from those of all-electron PySCF, whose whole core relaxes, by 0.03 eV for F (3%; 8 molecules; 0.01 eV in the final-state part alone) and 0.12 eV for Pd (in a shift of only 0.0; 2 molecules; 0.01 eV in the final-state part alone). In tests on Al, Cu or Ru, a line moved by 0.02 eV on average and 0.07 at most with the holes twice as far apart, at the same coverage (6 holes, in PBEsol); by 0.01 eV on average and 0.02 at most with a finer k-mesh (6 holes, in PBEsol); by 0.04 eV on average and 0.14 at most with a cutoff of 600 eV and exact projectors (6 holes, in r²SCAN). At the top of a tall species the holes' distance moved one by 0.11 eV. No thicker slab of a metal was tested. No shift of a surface species from a free molecule was checked against measurements, and such a one also has the error of the face's vacuum level. The lines are for this coverage, and include the field of the species in the other cells. In three PBEsol tests outside metals, a quarter of the coverage moved a line by 0.14 to 0.37 eV, or 14 to 27% of the species' change to the vacuum level. A line also depends on its structure: bonds 0.02 Å shorter moved one molecule's Hf 4f by 0.22 eV.", "substrate": {"about": "Its own lines are of a hole in a supercell of 64 atoms of the bulk crystal, at the slab's calculated lattice. The scales' crystals have lattices of their own, so even a pure metal's line can differ a little from the one that sets its scale.", "binding_energy_eV": {"Pd 3d5/2": {"r²SCAN": 335.09, "RPBE": 335.09, "PBEsol": 335.09}}, "clean_face's_work_function_eV": {"r²SCAN": 5.28, "RPBE": 5.08, "PBEsol": 5.4}, "work_function_with_the_species_in_r²SCAN_eV": 5.74}, "lines": [{"line": "F 1s", "atom": "F1", "which_is": "F, bonded to 3 Pd of the surface", "atoms_like_it_with_itself": 2, "bond_lengths_ang": {"surface Pd": [2.21, 2.22, 2.24]}, "height_over_the_clean_face's_outermost_heavy_atom_ang": 1.5, "binding_energy_eV": {"r²SCAN": 681.99, "RPBE": 682.04, "PBEsol": 682.14}, "shifts": [{"from": "free F2's F bonded to F", "eV": {"r²SCAN": -9.48, "RPBE": -9.56, "PBEsol": -9.3}, "initial-state_part_in_r²SCAN_eV": -3.91, "final-state_part_in_r²SCAN_eV": -5.57}], "in_r²SCAN": {"bader_charge_without_and_with_the_hole_e": [-0.63, -0.05], "species'_gain_of_bader_electrons_with_the_hole": 0.42, "correction_for_the_hole's_images_already_included_eV": -0.01}}, {"line": "Pd 3d5/2", "atom": "Pd2", "which_is": "surface Pd bonded to 9 Pd, and to F of the species", "atoms_like_it_with_itself": 6, "bond_lengths_ang": {"Pd": "2.69 to 2.90", "species F": [2.24]}, "height_over_the_clean_face's_outermost_heavy_atom_ang": 0.0, "binding_energy_eV": {"r²SCAN": 334.8, "RPBE": 334.78, "PBEsol": 334.78}, "shifts": [{"from": "the substrate's own line", "eV": {"r²SCAN": -0.29, "RPBE": -0.3, "PBEsol": -0.3}, "initial-state_part_in_r²SCAN_eV": -0.26, "final-state_part_in_r²SCAN_eV": -0.03}], "in_r²SCAN": {"bader_charge_without_and_with_the_hole_e": [0.15, 0.29], "range_of_the_like_atoms'_initial-state_shifts_from_this_one_eV": [-0.03, 0.03], "correction_for_the_hole's_images_already_included_eV": 0.0}}], "agreement_of_the_functionals": {"shifts_whose_sign_they_agree_on": 2, "shifts_whose_sign_they_disagree_on": 0, "their_mean_span": "0.13 eV, or 3% of the shifts' mean size"}, "clean_face's_top_atoms'_binding_energies_in_r²SCAN_eV": ["Pd bonded to 9 Pd, 0.0 Å deep: 334.83", "Pd bonded to 12 Pd, 2.2 Å deep: 335.02"], "structure": {"about": "In Å, with z along the outward normal. The atoms with lines are numbered, and the rest of the species and the slab's nearest atoms follow.", "cell_ang": [[11.004, 0.0, 0.0], [-5.502, 9.529, 0.0], [0.0, 0.0, 19.0]], "atoms": ["F1 0.00 0.00 0.00", "Pd2 2.68 3.24 -1.48", "F 4.12 2.39 0.00", "Pd 1.40 0.83 -1.50", "Pd 5.54 3.22 -1.48", "Pd -0.03 -1.65 -1.48", "Pd 4.13 0.73 -1.47", "Pd -1.46 0.83 -1.48", "Pd 1.36 3.97 -3.71", "Pd 1.34 5.59 -1.47", "Pd 4.10 5.56 -1.49", "Pd -0.04 3.21 -1.49", "Pd 2.71 1.59 -3.71", "Pd 4.10 3.98 -3.74", "Pd -4.16 0.79 -1.49", "Pd 2.74 -1.62 -1.49", "Pd 2.71 7.94 -1.49"]}, "run_times": ["the ground state of a slab in VASP, in PBEsol and then RPBE and then r²SCAN (66 atoms): 1,979 s on 16 vCPUs (AMD EPYC).", "a core hole of a slab in VASP, in PBEsol and then RPBE and then r²SCAN, 2 runs (66 atoms): 1,855 to 1,981 s each on 16 vCPUs (Intel Xeon)."]}